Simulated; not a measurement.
{"material": "amorphous SiO₂/largely crystalline HfO₂ with an oxide layer of 75% Ta and 25% Ba", "family": "dipole layers between amorphous silica and largely crystalline hafnia", "design": {"dopant": "Ta", "codopant": "Ba", "share": 25}, "added_cations_1e14_per_cm2": {"Ba": 1.81, "Ta": 5.44}, "method": "Learned potentials made this structure. NEP89 quenched the two films, and PET-MAD relaxed them, and then, with every mass set to 25 u, melted the middle of the stack at 5000 K, held it at 3200 K for 4.5 ps, cooled it to 1400 K in 9 ps and then to 100 K, and relaxed it. r²SCAN at 500 eV (PAW, Γ point, dipole correction) then relaxed it for up to 12 steps, towards 0.12 eV/Å. Atoms tagged 0 stayed where the potentials put them, and those tagged 2 moved as one body. The undoped stacks' and crystalline oxides' values were calculated beforehand in the DFT code, with the same PAW files. A threshold shift is the vacuum step of a blank, which is the same stack with a layer of HfO₂, less this stack's.", "check_against_measurements": "This method missed its check: for six elements, differences between mean shifts were 0.32 V off, where 0.25 was allowed and predicting no change gives 0.44. That supports a large change's direction, and not its size. The other quantities are unchecked. No measured shift was compared for Ba.", "limits": "There is no silicon channel, gate metal or fixed charge, and the layer was put at the interface by hand. The potentials have no explicit long-range electrostatics. PET-MAD's energies favour large dipoles more than r²SCAN's do, so it probably exaggerates differences between layers. The slab's free faces can set its gap. The melt's height is fixed by an assumed volume for each oxide, which the added thickness mostly repeats.", "note": "This is one small glass. Its step scatters from glass to glass by 0.6 to 1.2 V, depending on the layer, so only the mean of many is a prediction. A state's shares are as the DFT code divides it among the atoms, and another division would give other shares.", "zero_of_the_shifts": "The blank only adds HfO₂ to HfO₂, which should shift nothing, yet its vacuum step lies 0.26 ± 0.05 V from that of the stack with no layer, for an unknown cause. So the zero of these shifts is unsure by about that much, and those from the blank were mostly more negative than the measured ones.", "threshold_shift_of_all_cells_V": {"mean": -0.51, "standard_error": 0.082, "cells": 127, "mean_from_the_stack_with_no_layer": -0.246}, "r2SCAN": {"vacuum_step_hafnia_less_silica_eV": -2.454, "slab_gap_eV": 3.003, "highest_filled_state_shares": {"Si": 0.03, "O": 0.94, "Hf": 0.0, "Ba": 0.02, "Ta": 0.0}, "lowest_empty_state_shares": {"Si": 0.0, "O": 0.37, "Hf": 0.11, "Ba": 0.0, "Ta": 0.52}, "threshold_shift_V": 0.945, "largest_force_left_eV_per_angstrom": 0.09, "dopants": {"Ba": {"effective_coordination_number": 3.29, "oxygen_bond_angstrom": 2.565, "share_of_its_oxygens_on_Si": 0.67, "share_of_its_oxygens_on_Hf": 0.22}, "Ta": {"effective_coordination_number": 5.22, "oxygen_bond_angstrom": 1.957, "share_of_its_oxygens_on_Si": 0.36, "share_of_its_oxygens_on_Hf": 0.5}}, "Si_O_Si_bridges": 41, "oxygens_on_one_Si": 14, "O_O_bonds": 0}, "structure_from_the_learned_potentials": {"cell_angstrom": [10.5, 10.5, 30.0], "elements": "Si O O O O O O Si O Si O O Si O Si Si O O O O O O O Si O Si Si Si O Si O O Si O Si O O O Si Si O O O O O O Si Si O O O O O O Si Si O O O O O Si Si O O O O Si O Si O Si O Hf Hf O Hf Hf Hf O O Hf Hf O O Hf Hf O Hf O O O O O O O Hf O Hf Hf O O O Hf O O O O O O Hf O O Hf O O O Hf O O O Hf O O O Hf O Hf O O O O O O O Hf Hf O Hf Hf O O O O O O Ba O O Ta O O Ta O Ba Ta Ta Ta O O O O O O Ta O O O O", "tags": "0001010101010001011001101010100111000001011010011110001100101100101111101222212122212212112121222111122122112211111112222221122111212121122121111111111111111111111111111", "positions_angstrom": [[4.192, 7.309, 6.392], [10.113, 2.678, 7.068], [5.676, 0.878, 5.27], [2.487, 7.249, 10.821], [7.445, 2.252, 6.776], [4.328, 7.493, 12.755], [2.158, 2.069, 6.547], [5.035, 8.811, 13.437], [2.629, 6.923, 6.165], [1.589, 0.914, 12.28], [1.363, 6.406, 8.493], [0.668, 5.405, 10.787], [7.486, 5.762, 8.727], [6.693, 7.176, 8.613], [5.198, 10.013, 6.089], [8.405, 0.301, 9.896], [8.448, 8.192, 6.526], [7.696, 5.488, 10.321], [9.983, 8.827, 12.884], [10.499, 6.681, 6.125], [5.989, 3.708, 5.402], [3.669, 2.848, 10.647], [0.13, 7.997, 10.377], [3.377, 1.341, 7.342], [9.62, 10.423, 10.873], [1.363, 6.176, 6.865], [2.566, 2.418, 16.726], [5.959, 2.256, 6.152], [5.255, 9.953, 12.342], [1.162, 3.162, 7.228], [6.44, 9.789, 7.11], [6.702, 5.24, 12.882], [1.156, 6.769, 10.051], [1.57, 9.878, 11.674], [8.837, 1.728, 7.373], [5.156, 6.067, 6.033], [8.263, 9.516, 8.929], [6.666, 4.734, 7.772], [5.213, 7.354, 9.23], [0.329, 5.22, 12.357], [4.788, 8.552, 5.486], [5.645, 2.01, 12.402], [4.755, 6.14, 10.261], [4.737, 2.256, 7.252], [7.018, 0.606, 10.662], [1.644, 3.34, 8.784], [6.424, 5.077, 6.178], [6.402, 0.563, 12.146], [7.619, 0.06, 13.113], [3.104, 1.357, 12.74], [3.868, 3.13, 17.38], [8.926, 6.031, 8.043], [8.643, 1.626, 8.98], [3.774, 10.405, 6.758], [4.1, 2.51, 12.191], [7.785, 5.906, 11.942], [4.245, 7.67, 7.99], [7.83, 5.786, 5.678], [4.833, 8.5, 10.323], [1.404, 4.589, 6.542], [0.269, 7.887, 17.346], [0.098, 9.246, 11.43], [8.938, 6.659, 6.533], [8.978, 0.225, 6.761], [0.542, 1.023, 13.446], [2.813, 1.052, 8.84], [9.25, 5.379, 12.528], [2.349, 2.291, 9.824], [1.289, 1.84, 10.941], [4.029, 7.331, 11.18], [7.842, 7.545, 12.204], [8.029, 9.513, 7.318], [6.022, 7.633, 19.341], [9.46, 1.47, 24.303], [4.212, 9.303, 23.202], [0.713, 7.864, 24.727], [5.961, 1.468, 24.304], [0.56, 3.043, 19.373], [9.46, 6.719, 24.302], [7.88, 1.814, 17.135], [2.462, 8.187, 22.91], [7.71, 9.306, 23.205], [2.462, 6.716, 24.299], [2.416, 4.019, 19.36], [0.708, 5.424, 24.669], [0.711, 4.053, 23.201], [9.371, 5.586, 20.615], [7.706, 5.426, 24.676], [2.461, 0.168, 20.644], [0.669, 9.502, 21.121], [7.712, 2.618, 24.729], [0.885, 1.442, 20.536], [5.961, 2.939, 22.914], [5.846, 10.34, 16.19], [7.712, 7.868, 24.73], [4.21, 7.865, 24.728], [7.71, 4.056, 23.203], [3.112, 5.775, 15.343], [0.611, 8.164, 19.309], [5.685, 0.272, 20.109], [9.549, 9.495, 19.193], [2.461, 2.936, 22.908], [4.209, 2.615, 24.728], [4.01, 8.155, 19.132], [7.706, 0.177, 24.678], [9.449, 0.217, 22.718], [3.892, 1.523, 20.245], [2.239, 9.352, 19.133], [0.714, 2.615, 24.727], [2.457, 0.212, 22.717], [2.4, 5.575, 20.602], [7.782, 6.964, 20.895], [4.084, 6.738, 20.631], [4.439, 3.255, 19.294], [7.111, 10.162, 18.773], [4.213, 9.487, 21.016], [4.605, 10.039, 18.506], [0.712, 9.303, 23.201], [9.46, 8.191, 22.914], [5.956, 0.216, 22.718], [0.708, 0.174, 24.671], [4.211, 4.054, 23.201], [2.458, 5.462, 22.716], [7.683, 9.704, 21.015], [4.332, 4.324, 21.059], [5.961, 6.716, 24.303], [5.955, 5.465, 22.716], [6.016, 5.818, 20.626], [9.06, 1.993, 19.636], [2.307, 6.799, 18.706], [4.212, 0.174, 24.673], [8.624, 10.007, 15.376], [5.962, 8.189, 22.914], [4.142, 7.829, 17.135], [9.449, 5.466, 22.717], [7.76, 3.291, 18.611], [9.537, 0.351, 20.65], [9.461, 2.94, 22.914], [2.461, 1.467, 24.301], [2.04, 7.031, 16.623], [4.211, 5.423, 24.672], [9.551, 4.334, 18.961], [7.694, 4.38, 20.963], [0.592, 4.265, 21.1], [0.679, 6.747, 20.735], [7.915, 8.335, 17.371], [5.982, 5.792, 15.089], [4.061, 9.408, 14.551], [2.168, 8.908, 16.092], [9.275, 6.637, 16.699], [6.362, 8.319, 14.211], [1.225, 2.316, 17.646], [2.342, 4.57, 14.107], [8.114, 5.162, 16.944], [9.61, 2.302, 14.663], [3.852, 9.718, 16.381], [7.525, 10.389, 16.836], [7.83, 8.33, 19.357], [1.421, 6.086, 13.249], [3.072, 0.919, 16.396], [8.706, 7.302, 15.017], [0.378, 5.773, 16.131], [0.766, 3.812, 13.094], [9.215, 6.911, 18.954], [8.287, 8.74, 13.702], [6.234, 2.128, 19.484], [3.795, 3.881, 13.115], [2.047, 3.172, 15.374], [6.01, 4.618, 18.937]]}, "structure_after_r2SCAN": {"cell_angstrom": [10.5, 10.5, 30.0], "elements": "Si O O O O O O Si O Si O O Si O Si Si O O O O O O O Si O Si Si Si O Si O O Si O Si O O O Si Si O O O O O O Si Si O O O O O O Si Si O O O O O Si Si O O O O Si O Si O Si O Hf Hf O Hf Hf Hf O O Hf Hf O O Hf Hf O Hf O O O O O O O Hf O Hf Hf O O O Hf O O O O O O Hf O O Hf O O O Hf O O O Hf O O O Hf O Hf O O O O O O O Hf Hf O Hf Hf O O O O O O Ba O O Ta O O Ta O Ba Ta Ta Ta O O O O O O Ta O O O O", "tags": "0001010101010001011001101010100111000001011010011110001100101100101111101222212122212212112121222111122122112211111112222221122111212121122121111111111111111111111111111", "positions_angstrom": [[4.192, 7.309, 6.392], [10.113, 2.678, 7.068], [5.676, 0.878, 5.27], [2.373, 7.096, 10.846], [7.445, 2.252, 6.776], [4.222, 7.366, 12.691], [2.158, 2.069, 6.547], [4.792, 8.754, 13.361], [2.629, 6.923, 6.165], [1.47, 0.819, 12.243], [1.363, 6.406, 8.493], [0.435, 5.386, 10.728], [7.486, 5.762, 8.727], [6.693, 7.176, 8.613], [5.198, 10.013, 6.089], [8.337, 0.307, 9.888], [8.448, 8.192, 6.526], [7.626, 5.42, 10.301], [9.753, 8.728, 12.859], [10.499, 6.681, 6.125], [5.989, 3.708, 5.402], [3.564, 2.84, 10.693], [0.021, 7.969, 10.359], [3.377, 1.341, 7.342], [9.504, 10.41, 10.919], [1.363, 6.176, 6.865], [1.984, 2.146, 16.59], [5.959, 2.256, 6.152], [5.078, 9.914, 12.3], [1.162, 3.162, 7.228], [6.44, 9.789, 7.11], [6.47, 5.072, 12.78], [1.03, 6.728, 10.035], [1.44, 9.766, 11.693], [8.837, 1.728, 7.373], [5.156, 6.067, 6.033], [8.263, 9.516, 8.929], [6.666, 4.734, 7.772], [5.213, 7.354, 9.23], [0.09, 5.124, 12.281], [4.788, 8.552, 5.486], [5.515, 1.939, 12.402], [4.723, 6.094, 10.196], [4.737, 2.256, 7.252], [6.91, 0.588, 10.612], [1.644, 3.34, 8.784], [6.424, 5.077, 6.178], [6.251, 0.494, 12.081], [7.458, -0.008, 13.052], [2.973, 1.277, 12.734], [3.279, 2.842, 17.264], [8.926, 6.031, 8.043], [8.643, 1.626, 8.98], [3.774, 10.405, 6.758], [3.971, 2.443, 12.218], [7.578, 5.788, 11.916], [4.245, 7.67, 7.99], [7.83, 5.786, 5.678], [4.722, 8.45, 10.328], [1.404, 4.589, 6.542], [-0.268, 7.717, 17.19], [-0.052, 9.186, 11.446], [8.938, 6.659, 6.533], [8.978, 0.225, 6.761], [0.405, 0.927, 13.389], [2.813, 1.052, 8.84], [9.028, 5.286, 12.534], [2.296, 2.258, 9.817], [1.22, 1.723, 10.88], [3.927, 7.222, 11.112], [7.573, 7.429, 12.189], [8.029, 9.513, 7.318], [5.411, 7.425, 19.188], [8.826, 1.261, 24.14], [3.579, 9.094, 23.039], [0.08, 7.655, 24.563], [5.328, 1.259, 24.14], [-0.051, 2.827, 19.197], [8.826, 6.51, 24.139], [7.302, 1.658, 16.999], [1.828, 7.978, 22.746], [7.076, 9.097, 23.042], [1.828, 6.507, 24.136], [1.798, 3.81, 19.199], [0.074, 5.215, 24.506], [0.078, 3.844, 23.037], [8.768, 5.369, 20.452], [7.072, 5.217, 24.512], [1.843, -0.033, 20.484], [0.049, 9.29, 20.961], [7.079, 2.409, 24.566], [0.264, 1.221, 20.35], [5.328, 2.73, 22.751], [5.319, 10.197, 16.056], [7.079, 7.659, 24.567], [3.577, 7.656, 24.565], [7.076, 3.847, 23.04], [2.668, 5.51, 15.36], [0.014, 7.966, 19.158], [5.078, 0.069, 19.924], [8.947, 9.29, 19.036], [1.828, 2.727, 22.745], [3.576, 2.406, 24.565], [3.404, 7.95, 19.003], [7.073, -0.032, 24.515], [8.816, 0.008, 22.555], [3.28, 1.304, 20.08], [1.64, 9.16, 18.975], [0.08, 2.406, 24.564], [1.823, 0.003, 22.554], [1.788, 5.364, 20.432], [7.182, 6.743, 20.717], [3.478, 6.532, 20.503], [3.836, 3.043, 19.15], [6.541, 9.988, 18.618], [3.594, 9.281, 20.852], [4.028, 9.82, 18.338], [0.078, 9.094, 23.038], [8.826, 7.982, 22.751], [5.323, 0.007, 22.555], [0.074, -0.035, 24.508], [3.578, 3.845, 23.038], [1.824, 5.253, 22.553], [7.059, 9.483, 20.856], [3.695, 4.112, 20.908], [5.328, 6.508, 24.139], [5.322, 5.256, 22.553], [5.402, 5.622, 20.465], [8.447, 1.798, 19.494], [1.724, 6.599, 18.589], [3.578, -0.035, 24.51], [8.24, 9.845, 15.362], [5.329, 7.98, 22.751], [3.565, 7.627, 17.013], [8.815, 5.257, 22.554], [7.151, 3.1, 18.458], [8.909, 0.145, 20.481], [8.827, 2.732, 22.751], [1.828, 1.258, 24.138], [1.512, 6.813, 16.481], [3.577, 5.214, 24.509], [8.951, 4.133, 18.799], [7.077, 4.162, 20.809], [-0.027, 4.04, 20.939], [0.06, 6.531, 20.58], [7.298, 8.128, 17.227], [5.521, 5.721, 14.887], [3.658, 9.228, 14.384], [1.666, 8.639, 15.814], [8.774, 6.397, 16.608], [6.103, 8.315, 14.181], [0.64, 2.054, 17.503], [2.016, 4.327, 14.041], [7.53, 4.972, 16.796], [9.184, 2.06, 14.359], [3.32, 9.484, 16.202], [6.99, 10.231, 16.704], [7.22, 8.123, 19.176], [1.137, 5.928, 13.272], [2.485, 0.656, 16.236], [8.351, 7.127, 14.924], [-0.138, 5.493, 16.129], [0.539, 3.659, 12.882], [8.642, 6.712, 18.796], [8.038, 8.618, 13.665], [5.618, 1.92, 19.315], [3.63, 3.765, 13.198], [1.523, 2.951, 15.253], [5.391, 4.424, 18.793]]}, "run_times": ["melt and quench of 2 cells with the learned potential PET-MAD, 64 runs (169 atoms): 2,035 to 5,130 s each on 4 vCPUs (AMD EPYC, Intel Xeon).", "r²SCAN relaxation, 128 runs (169 atoms): 124 to 1,449 s each on 16 vCPUs (AMD EPYC, Intel Xeon).", "HSE06 single point, 4 runs (169 atoms): 440 to 736 s each on 16 vCPUs (AMD EPYC, Intel Xeon)."]}